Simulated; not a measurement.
{"formula": "ZnFe3(P2O7)2", "space_group": "P2_1/c", "property": "effective masses", "method": {"name": "r²SCAN+U without spin–orbit coupling or phonons, as the bare bands' conductivity masses, averaged over each edge's carriers at 300 K", "program": "The DFT code and BoltzTraP2 26.3.1"}, "notes": ["A carrier's mass is the harmonic mean over directions.", "The distance to the next band is the least at one k-point, among the states within 0.1 eV of the edge.", "A density-of-states mass is that of one band with both spins which would hold as many carriers.", "The moments are held in their order, which a real crystal may have lost at 300 K. Another order, even of nearly the same energy, can halve or double a heavy mass.", "Values are capped at 50 mₑ. A heavier mass is only rough, and the interpolation's noise can make it far too light.", "These masses can depend strongly on the U, and with the same U two codes differed by a quarter in one of our tests. Real carriers in such a crystal may hop as small polarons, which are left out.", "Coordinates of k are in the reciprocal axes of the conventional cell.", "The remaining notes are on the crystal's structure and ground state.", "In our tests on oxides, the gap in r²SCAN with a U missed measured ones by 0.5 eV on average, and was about as often too wide as too narrow.", "r²SCAN+U can choose the wrong magnetic order, or give one to a crystal that really has none."], "caution": "Some of these results are doubtful; see the notes after them.", "structure": {"cell": {"a": 7.194, "b": 7.413, "c": 9.64, "beta": 112.11}, "sites": [["Zn", "2a", 0, 0, 0], ["Fe", "2b", 0.5, 0, 0], ["Fe", "4e", 0.3145, 0.1325, 0.4837], ["P", "4e", 0.076, 0.0874, 0.7013], ["P", "4e", 0.3568, 0.7036, 0.1871], ["O", "4e", 0.1324, 0.2337, 0.6141], ["O", "4e", 0.1428, 0.5525, 0.8396], ["O", "4e", 0.1515, 0.6023, 0.161], ["O", "4e", 0.1838, 0.1092, 0.8735], ["O", "4e", 0.2933, 0.6175, 0.6053], ["O", "4e", 0.4725, 0.5882, 0.1178], ["O", "4e", 0.4638, 0.71, 0.3581]], "relaxed_in": "r²SCAN+U (U = 2.5 eV on Fe)", "starting_structure": "a calculated one from the Materials Project"}, "values": {"electron_mass_mₑ": 0.65, "electron_masses_by_direction_mₑ": {"at 9° from the normal to the bc plane": 0.72, "across that direction": 0.62}, "electron_density_of_states_mass_mₑ": 0.41, "effective_density_of_conduction_states_at_300_K_per_cm3": 6.7e+18, "conduction_bottom_at": "Γ", "distance_to_the_next_conduction_band_of_its_spin_eV": 0.12, "distance_to_the_conduction_bottom_of_the_other_spin_eV": 0.05, "hole_mass_mₑ": "over 50", "hole_masses_by_direction_mₑ": {"along a": "over 50", "along b": "over 50", "normal to the ab plane": "over 50"}, "hole_density_of_states_mass_mₑ": 19, "effective_density_of_valence_states_at_300_K_per_cm3": 2.1e+21, "valence_top_at": "near k = (0, 0.33, 0)", "distance_to_the_next_valence_band_of_its_spin_eV": 0.0, "distance_to_the_valence_top_of_the_other_spin_eV": 0.86}, "ground_state": {"method": "r²SCAN+U", "program": "dft", "energy_above_hull_meV_per_atom": 50, "magnetic_order": "ferrimagnetic", "kind_of_order_is_decided_in_this_method": false}, "notes_on_the_results": {"notes": ["The valence band comes within 0.02 eV of its top at Γ too.", "Holes, whose edge lies at a point near k = (0, 0.33, 0): 68 mₑ along a, 86 along b and 680 normal to the ab plane, with a harmonic mean of 110. Their band comes within 0.02 eV of that edge at Γ, where the gap counts as direct. Their density-of-states mass, that of one band with both spins which would hold as many carriers as all their valleys do, is 19.2 mₑ. At the edge's own wavevector, the next band of its spin lies 0.01 eV lower. Among the states within 0.1 eV of the edge, that vertical distance falls to zero. The other spin's edge lies about 0.86 eV lower.", "The remaining notes are on the crystal's structure and ground state.", "The magnetic order is undecided, since the lowest states are too close to rank with confidence."], "on_the_method": {"known_error": "We have no test on magnets or on bands as narrow as its holes', whose masses depend strongly on the functional and the U, and whose real carriers often hop as small polarons."}}, "run_times": {"this_property": ["r²SCAN+U single point with band energies, 8 runs (44 atoms, 100 k-points, spin-polarised): from 53 s (bands at 1 k-point) to 3.4 min (bands at 160 k-points) on 16 vCPUs (AMD EPYC), summing to 17 min.", "BoltzTraP2, band interpolation and Boltzmann transport (44 atoms, 9 bands, 210 irreducible k-points): 5 s on 4 vCPUs (AMD EPYC).", "Together these used 4.4 vCPU-hours."]}}